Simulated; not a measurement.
{"series": "Responses to fields and strains: ZrO2 with 1 uncompensated anion vacancy, in a cell of 32 formula units, as a (001) film", "what_changes": "the strain", "about": "These values are gathered from the members' own records, and the series may have further members that aren't given here. A pair of members is compared in the methods that have both. The methods disagree on it if two put it in opposite orders, each by more than any stated margin, and it's otherwise too close to tell if one is within that margin. Signs are counted likewise. A percentage is null where the mean size is within the margin. Agreement between methods doesn't show that they're right.", "quantities": [{"quantity": "the polar phase's static permittivity normal to the film", "methods_and_checks": ["DFT, for one domain at 0 K, from structures that the learned potential PET-MAD proposed. Each functional has its own relaxations. Against measurements, the static permittivity of stress-free cells in r²SCAN+rVV10 had errors of −31 to +145% (8 values) in HfO2 and its alloys and −11 to +27% (6 values) in ZrO2 and its alloys."], "members": [{"member": "-2%", "r²SCAN+rVV10": 26.0, "r²SCAN": 26.6, "PBEsol": 26.6, "LDA": 25.1}, {"member": "0%", "r²SCAN+rVV10": 26.8, "r²SCAN": 27.6, "PBEsol": 27.4, "LDA": 25.5}, {"member": "2%", "r²SCAN+rVV10": 28.6, "r²SCAN": 29.8, "PBEsol": 29.4, "LDA": 26.9}], "agreement": {"margin": 0.3, "all methods": {"on_each_member's_sign": {"agree": 3, "disagree": 0}, "on_each_pair's_order": {"agree": 3, "disagree": 0}}, "r²SCAN against r²SCAN+rVV10": {"on_each_member's_sign": {"agree": 3, "disagree": 0}, "on_each_pair's_order": {"agree": 3, "disagree": 0}, "mean_difference": 0.867, "mean_absolute_difference_as_percent_of_the_mean_size": 3.2, "mean_absolute_difference_in_changes_between_members_as_percent_of_their_mean_size": 23.1}, "PBEsol against r²SCAN+rVV10": {"on_each_member's_sign": {"agree": 3, "disagree": 0}, "on_each_pair's_order": {"agree": 3, "disagree": 0}, "mean_difference": 0.667, "mean_absolute_difference_as_percent_of_the_mean_size": 2.5, "mean_absolute_difference_in_changes_between_members_as_percent_of_their_mean_size": 7.7}, "LDA against r²SCAN+rVV10": {"on_each_member's_sign": {"agree": 3, "disagree": 0}, "on_each_pair's_order": {"agree": 3, "disagree": 0}, "mean_difference": -1.3, "mean_absolute_difference_as_percent_of_the_mean_size": 4.8, "mean_absolute_difference_in_changes_between_members_as_percent_of_their_mean_size": 30.8}}}, {"quantity": "the polar phase's e33, in C/m²", "methods_and_checks": ["DFT, for one domain at 0 K, from structures that the learned potential PET-MAD proposed. Each functional has its own relaxations. Signs are for an axis along the polarisation, as counted from the fluorite structure. This quantity wasn't checked against measurements in HfO2 or ZrO2."], "members": [{"member": "-2%", "r²SCAN+rVV10": -1.22, "r²SCAN": -0.98, "PBEsol": -1.12, "LDA": -1.43}, {"member": "0%", "r²SCAN+rVV10": -1.85, "r²SCAN": -1.65, "PBEsol": -1.74, "LDA": -1.99}, {"member": "2%", "r²SCAN+rVV10": -2.46, "r²SCAN": -2.3, "PBEsol": -2.35, "LDA": -2.54}], "agreement": {"margin": 0.015, "all methods": {"on_each_member's_sign": {"agree": 3, "disagree": 0}, "on_each_pair's_order": {"agree": 3, "disagree": 0}}, "r²SCAN against r²SCAN+rVV10": {"on_each_member's_sign": {"agree": 3, "disagree": 0}, "on_each_pair's_order": {"agree": 3, "disagree": 0}, "mean_difference": 0.2, "mean_absolute_difference_as_percent_of_the_mean_size": 10.8, "mean_absolute_difference_in_changes_between_members_as_percent_of_their_mean_size": 6.5}, "PBEsol against r²SCAN+rVV10": {"on_each_member's_sign": {"agree": 3, "disagree": 0}, "on_each_pair's_order": {"agree": 3, "disagree": 0}, "mean_difference": 0.107, "mean_absolute_difference_as_percent_of_the_mean_size": 5.8, "mean_absolute_difference_in_changes_between_members_as_percent_of_their_mean_size": 0.8}, "LDA against r²SCAN+rVV10": {"on_each_member's_sign": {"agree": 3, "disagree": 0}, "on_each_pair's_order": {"agree": 3, "disagree": 0}, "mean_difference": -0.143, "mean_absolute_difference_as_percent_of_the_mean_size": 7.8, "mean_absolute_difference_in_changes_between_members_as_percent_of_their_mean_size": 10.5}}}, {"quantity": "the polar phase's d33 with its plane clamped, in pm/V", "methods_and_checks": ["DFT, for one domain at 0 K, from structures that the learned potential PET-MAD proposed. Each functional has its own relaxations. Signs are for an axis along the polarisation, as counted from the fluorite structure. This quantity wasn't checked against measurements in HfO2 or ZrO2."], "members": [{"member": "-2%", "r²SCAN+rVV10": -3.13, "r²SCAN": -2.48, "PBEsol": -2.98, "LDA": -3.67}, {"member": "0%", "r²SCAN+rVV10": -5.21, "r²SCAN": -4.55, "PBEsol": -5.06, "LDA": -5.68}, {"member": "2%", "r²SCAN+rVV10": -7.63, "r²SCAN": -6.99, "PBEsol": -7.56, "LDA": -8.12}], "agreement": {"margin": 0.05, "all methods": {"on_each_member's_sign": {"agree": 3, "disagree": 0}, "on_each_pair's_order": {"agree": 3, "disagree": 0}}, "r²SCAN against r²SCAN+rVV10": {"on_each_member's_sign": {"agree": 3, "disagree": 0}, "on_each_pair's_order": {"agree": 3, "disagree": 0}, "mean_difference": 0.65, "mean_absolute_difference_as_percent_of_the_mean_size": 12.2, "mean_absolute_difference_in_changes_between_members_as_percent_of_their_mean_size": 0.4}, "PBEsol against r²SCAN+rVV10": {"on_each_member's_sign": {"agree": 3, "disagree": 0}, "on_each_pair's_order": {"agree": 3, "disagree": 0}, "mean_difference": 0.123, "mean_absolute_difference_as_percent_of_the_mean_size": 2.3, "mean_absolute_difference_in_changes_between_members_as_percent_of_their_mean_size": 1.8}, "LDA against r²SCAN+rVV10": {"on_each_member's_sign": {"agree": 3, "disagree": 0}, "on_each_pair's_order": {"agree": 3, "disagree": 0}, "mean_difference": -0.5, "mean_absolute_difference_as_percent_of_the_mean_size": 9.4, "mean_absolute_difference_in_changes_between_members_as_percent_of_their_mean_size": 1.6}}}, {"quantity": "the tetragonal phase's static permittivity normal to the film, with its fourfold axis in the film's plane", "methods_and_checks": ["DFT, for one domain at 0 K, from structures that the learned potential PET-MAD proposed. Each functional has its own relaxations. Against measurements, the static permittivity of stress-free cells in r²SCAN+rVV10 had errors of −31 to +145% (8 values) in HfO2 and its alloys and −11 to +27% (6 values) in ZrO2 and its alloys."], "members": [{"member": "-2%", "r²SCAN+rVV10": 53.4, "r²SCAN": 60.1, "PBEsol": 57.4, "LDA": 46.6}, {"member": "0%", "r²SCAN+rVV10": 69.4, "r²SCAN": 80.3, "PBEsol": 77.1, "LDA": 59.4}, {"member": "2%", "note": "In every method the tetragonal cell has distorted with the cell's own period, and only 0% of the Hf and Zr that could have eight bonds keep them. That can halve its permittivity.", "r²SCAN+rVV10": 20.4, "r²SCAN": 20.8, "LDA": 19.9}], "agreement": {"margin": 0.6, "all methods": {"on_each_member's_sign": {"agree": 3, "disagree": 0}, "on_each_pair's_order": {"agree": 3, "disagree": 0}}, "r²SCAN against r²SCAN+rVV10": {"on_each_member's_sign": {"agree": 3, "disagree": 0}, "on_each_pair's_order": {"agree": 3, "disagree": 0}, "mean_difference": 6.0, "mean_absolute_difference_as_percent_of_the_mean_size": 12.6, "mean_absolute_difference_in_changes_between_members_as_percent_of_their_mean_size": 21.4}, "LDA against r²SCAN+rVV10": {"on_each_member's_sign": {"agree": 3, "disagree": 0}, "on_each_pair's_order": {"agree": 3, "disagree": 0}, "mean_difference": -5.77, "mean_absolute_difference_as_percent_of_the_mean_size": 12.1, "mean_absolute_difference_in_changes_between_members_as_percent_of_their_mean_size": 19.4}, "PBEsol against r²SCAN+rVV10": {"on_each_member's_sign": {"agree": 2, "disagree": 0}, "on_each_pair's_order": {"agree": 1, "disagree": 0}, "mean_difference": 5.85, "mean_absolute_difference_as_percent_of_the_mean_size": 9.5, "mean_absolute_difference_in_changes_between_members_as_percent_of_their_mean_size": 23.1}}}, {"quantity": "the monoclinic phase's static permittivity normal to the film, with its long axis (when stress-free) along the film's normal and its twofold axis in the film's plane", "methods_and_checks": ["DFT, for one domain at 0 K, from structures that the learned potential PET-MAD proposed. Each functional has its own relaxations. Against measurements, the static permittivity of stress-free cells in r²SCAN+rVV10 had errors of −31 to +145% (8 values) in HfO2 and its alloys and −11 to +27% (6 values) in ZrO2 and its alloys."], "members": [{"member": "-2%", "r²SCAN+rVV10": 16.0, "r²SCAN": 16.1, "PBEsol": 16.4, "LDA": 15.7}, {"member": "0%", "r²SCAN+rVV10": 16.4, "r²SCAN": 16.7, "PBEsol": 16.9, "LDA": 16.0}], "agreement": {"margin": 0.2, "all methods": {"on_each_member's_sign": {"agree": 2, "disagree": 0}, "on_each_pair's_order": {"agree": 1, "disagree": 0}}, "r²SCAN against r²SCAN+rVV10": {"on_each_member's_sign": {"agree": 2, "disagree": 0}, "on_each_pair's_order": {"agree": 1, "disagree": 0}, "mean_difference": 0.2, "mean_absolute_difference_as_percent_of_the_mean_size": 1.2, "mean_absolute_difference_in_changes_between_members_as_percent_of_their_mean_size": 50.0}, "PBEsol against r²SCAN+rVV10": {"on_each_member's_sign": {"agree": 2, "disagree": 0}, "on_each_pair's_order": {"agree": 1, "disagree": 0}, "mean_difference": 0.45, "mean_absolute_difference_as_percent_of_the_mean_size": 2.8, "mean_absolute_difference_in_changes_between_members_as_percent_of_their_mean_size": 25.0}, "LDA against r²SCAN+rVV10": {"on_each_member's_sign": {"agree": 2, "disagree": 0}, "on_each_pair's_order": {"agree": 1, "disagree": 0}, "mean_difference": -0.35, "mean_absolute_difference_as_percent_of_the_mean_size": 2.2, "mean_absolute_difference_in_changes_between_members_as_percent_of_their_mean_size": 25.0}}}]}